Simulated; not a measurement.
{"formula": "EuOsRhB2", "space_group": "F222", "property": "magnetic ground state among collinear orders", "method": {"name": "r²SCAN", "program": "dft", "known_error": "On compounds whose moments are Eu's in our tests, it told rightly whether a magnet has a net moment or is an antiferromagnet in 40 of 65, gave a net moment to 25 of the 51 antiferromagnets, and gave moments to all 6 that have no magnetic order. Its competing phases and elements may have used any of our builds. Put on one zero, their energies agreed within 0.13 meV per atom in nine of ten, but about one magnetic run in fifty ended in another state."}, "notes": ["The moments are spins alone, and a site's is that within a sphere whose radius is about 0.4 of its atom's shortest bond.", "A label such as Eu1 counts that element's sites, in the structure's order.", "The values with spin–orbit coupling rest on a further run, with no atom moved and the spins started along c. All the others leave it out.", "The polarisation is averaged over about 0.1 eV.", "Eu's filled 4f levels lie too high, and can add states of one spin at the Fermi level, so the polarisation may be far too large.", "r²SCAN puts Eu's filled 4f levels too high, which narrows the gap of a compound of divalent Eu or closes it, and its volume can be 5% too small. It also binds trivalent Eu too weakly, by about 0.6 eV for each Eu atom beyond its usual error, in our test against measurement.", "r²SCAN can choose the wrong magnetic order in a metal."], "caution": "Some of these results are doubtful; see the notes after them.", "structure": {"cell": {"a": 6.317, "b": 9.244, "c": 10.258}, "sites": [["Eu", "4a", 0, 0, 0], ["Eu", "4c", 0.25, 0.25, 0.25], ["Os", "8g", 0, 0, 0.3651], ["Rh", "8h", 0.25, 0.25, 0.6168], ["B", "8f", 0, 0.3285, 0], ["B", "8i", 0.25, 0.5625, 0.25]], "relaxed_in": "r²SCAN", "starting_structure": "a guess, made by putting other elements into another crystal's structure, and relaxing or resizing it with learned potentials"}, "values": {"magnetic_order": "ferromagnetic", "kind_of_order_is_decided_in_this_method": true, "net_moment_μB_per_formula_unit": 6.68, "magnetisation_T": 1.04, "site_moments_μB": {"Eu1": 6.67, "Eu2": 6.6, "Os": -0.06, "Rh": -0.03}, "spin_polarisation_at_fermi_level_percent": 72, "with_spin_orbit": {"sizes_of_spin_moments_μB": {"Eu": 6.59}, "net_spin_moment_μB_per_formula_unit": 6.65}, "without_it_on_the_same_k_points": {"sizes_of_spin_moments_μB": {"Eu": 6.63}, "net_spin_moment_μB_per_formula_unit": 6.69}, "list_of_orders": [{"order": "parallel spins", "energy_meV_per_magnetic_atom": 0}, {"order": "spins opposed in half of the Eu1–Eu2 pairs at 3.80 Å, none of the Eu1–Eu1 pairs at 5.60 Å and all at 6.02 Å", "energy_meV_per_magnetic_atom": 8.8}, {"order": "spins opposed in 3/4 of the Eu1–Eu2 pairs at 3.80 Å, half of the Eu1–Eu1 pairs at 5.60 Å and half at 6.02 Å", "energy_meV_per_magnetic_atom": 10.6}, {"order": "spins opposed in all of the Eu1–Eu2 pairs at 3.80 Å, none of the Eu1–Eu1 pairs at 5.60 Å and none at 6.02 Å", "energy_meV_per_magnetic_atom": 12.4}]}, "ground_state": {"method": "r²SCAN", "program": "dft", "energy_above_hull_meV_per_atom": 0}, "notes_on_the_results": {"notes": ["By their coarse meshes of k-points, the list's energies can be several meV off.", "This is the lowest state found from seven collinear starts. The list's distances and energies, per Eu, are from rougher runs with fewer k-points, on the structure relaxed from parallel spins. With the full k-points, and relaxed only where that promised a gain, the best other state lies 6.9 meV per Eu higher. The list leaves out further states, from +11.0 up.", "Spin–orbit coupling takes the ground state's density of states at the Fermi level from 0.74 to 0.89 per eV per atom."]}}